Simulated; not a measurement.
{"formula": "CuInSiTe4", "space_group": "I-4", "property": "surface energy and band edges", "of": {"face": "(1 1 0)", "terminations": ["CuInTe2, with Te at 2.04 Å beneath it as cut", "Te, with Si at 0.15 Å beneath it as cut"]}, "method": {"name": "r²SCAN+rVV10 on a slab, with HSE06 for the band edges that are marked so", "program": "dft", "known_error": "In our tests on ten faces, ionisation energies were on average 0.4 eV off in HSE06 and 0.8 in r²SCAN, and up to 1.1 and 1.7 too low (MgO), and seven faces' affinities 0.3 and 0.4 eV off on average, and up to 0.9 and 1.2; the surface energy is untested."}, "notes": ["The band edges are the crystal's own, and leave out the face's states in the gap, which either side may hold.", "The cut breaks 2.0 Cu–Te (2.57 Å), 2.0 In–Te (2.81 Å) and 2.0 Si–Te (2.53 Å) bonds per nm², for the two new faces together.", "The slab's two sides differ, so its energy and stress are their means, and any pair of numbers is in the order of the terminations.", "The slab is bare and stoichiometric. A learned potential (PET-OMat) chose its cut and starting positions, from which r²SCAN+rVV10 relaxed it, with its middle held. A reconstruction may have been missed.", "The remaining notes are on the crystal's structure and ground state.", "r²SCAN+rVV10 puts Cu's and Ag's filled d levels too high, so such a compound's gap is typically 0.6 to 1.1 eV too narrow, and can close.", "With spin–orbit coupling a gap in r²SCAN+rVV10 is usually too narrow, so it needn't be nearer the real one than the gap without."], "caution": "Some of these results are doubtful; see the notes after them.", "structure": {"cell": {"a": 6.192, "c": 11.266}, "sites": [["Cu", "2a", 0, 0, 0], ["In", "2b", 0, 0, 0.5], ["Si", "2c", 0, 0.5, 0.25], ["Te", "8g", 0.2335, 0.2324, 0.1383]], "relaxed_in": "r²SCAN+rVV10", "starting_structure": "a calculated one, made by putting other elements into a structure from the Materials Project or the Crystallography Open Database and relaxing it with the learned potential PET-OMat", "slab": {"atoms": 42, "thickness_A": 26.3, "surface_cell": {"a": 7.13, "b": 7.13, "gamma": 104.3}}}, "values": {"mean_surface_energy_J_per_m2": 0.51, "ionisation_energy_eV": [5.51, 5.27], "electron_affinity_eV": [4.27, 4.03], "ionisation_energy_hse06_eV": [5.88, 5.58], "electron_affinity_hse06_eV": [4.14, 3.83], "empty_surface_states_below_conduction_bottom_eV": 0.77, "mean_tensile_surface_stress_averaged_over_directions_N_per_m": 0.5, "outer_atoms_move_out_from_slab_middle_A": [{"Te": {"least": -0.05, "greatest": 0.83}, "Cu": -0.5, "In": -0.47}, {"Te": 0.02}]}, "ground_state": {"method": "r²SCAN+rVV10", "program": "dft", "energy_above_hull_meV_per_atom": 18, "magnetic_order": "none"}, "notes_on_the_results": {"notes": ["Relaxing forms new Cu–Si bonds of 2.60 Å.", "It moves Si atoms by up to 1.1 Å, so the values are of a face that has rearranged, and may no longer end as it was cut.", "The values leave out spin–orbit coupling, which takes the crystal's gap from 1.24 to 1.04 eV, and can move both band edges."]}, "run_times": {"this_property": ["The learned potential PET-OMat, first guess at the structure, which DFT may not use (7 atoms): 9 s on 4 vCPUs (Intel Xeon).", "The learned potential PET-OMat, screening and relaxations of candidate slabs, 4 runs (at most 128 atoms): from 42 s (1 face) to 3.5 min (13 faces) on 16 vCPUs (AMD EPYC), summing to 6.3 min.", "r²SCAN+rVV10 single point, 26 runs: from 8 s (14 atoms, 40 k-points) to 3.5 min (56 atoms, 45 k-points, cell with vacuum) on 16 vCPUs, summing to 30 min.", "r²SCAN+rVV10 single point, 10 runs: from 5 s (7 atoms, 64 k-points) to 1.9 min (7 atoms, 864 k-points) on 4 vCPUs, summing to 6.6 min.", "r²SCAN+rVV10 relaxation in a fixed cell, 10 runs (cell with vacuum): from 26 s (21 atoms, 9 k-points, 5 steps) to 3.3 min (56 atoms, 8 k-points, 7 steps) on 16 vCPUs, summing to 15 min.", "r²SCAN+rVV10 single point with band energies, 5 runs (cell with vacuum): from 47 s (28 atoms, 16 k-points, bands at 20 k-points) to 2.9 min (56 atoms, 8 k-points, bands at 17 k-points) on 16 vCPUs (Intel Xeon), summing to 11 min.", "r²SCAN+rVV10 single point with band energies, 2 runs (7 atoms, bands at 1 k-point): 6 s (32 k-points) and 7 s (75 k-points) on 4 vCPUs (Intel Xeon).", "HSE06 single point with band energies (7 atoms, 75 k-points, bands at 6 k-points): 20 s on 16 vCPUs (Intel Xeon).", "HSE06 single point, 5 runs (cell with vacuum): from 27 s (21 atoms, 4 k-points) to 6.1 min (42 atoms, 6 k-points) on 16 vCPUs (Intel Xeon), summing to 13 min.", "Together these used 21 vCPU-hours.", "These runs were for 6 cuts of its faces together."]}}